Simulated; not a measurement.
{"formula": "FeMo2S4", "space_group": "C2/c", "property": "magnetic ground state among collinear orders", "method": {"name": "r²SCAN", "program": "dft", "known_error": "On insulators without a U in our tests, it told rightly whether a magnet has a net moment or is an antiferromagnet in 124 of 135, missed measured ordered moments by 0.4 μB on average, and gave an order to 9 of 22 that really have none. Its competing phases and elements may have used one too. Put on one zero, their energies agreed within 0.13 meV per atom in nine of ten, but about one magnetic run in fifty ended in another state."}, "notes": ["The moments are spins alone, and a site's is that within a sphere whose radius is about 0.4 of its atom's shortest bond.", "A label such as Mo2 counts that element's sites, in the structure's order.", "r²SCAN's large moments can open a gap in a chalcogenide or pnictide of Fe, Co or Ni that is really a metal, as FeSe is, though a real gap may also be over twice as wide.", "r²SCAN puts the magnetic metals Cr, Fe and Co too low in energy beside many of their compounds, so this crystal's energy above the hull may be too high."], "caution": "Some of these results are doubtful; see the notes after them.", "values": {"magnetic_order": "antiferromagnetic", "kind_of_order_is_decided_in_this_method": true, "net_moment_μB_per_formula_unit": 0.0, "site_moments_μB": {"Fe": [3.18, -3.18], "Mo2": [0.04, -0.04]}, "list_of_orders": [{"order": "the ground state's order (spins opposed in all of the Fe–Fe pairs at 3.23 Å, all at 3.33 Å, all at 5.75 Å, all at 6.70 Å and none at 6.73 Å)", "energy_meV_per_magnetic_atom": -58}, {"order": "spins opposed in all of the Fe–Fe pairs at 3.23 Å, all at 3.33 Å, none at 5.75 Å, none at 6.70 Å and all at 6.73 Å", "energy_meV_per_magnetic_atom": -57}, {"order": "spins opposed in all of the Fe–Fe pairs at 3.23 Å, all at 3.33 Å, all at 5.75 Å, none at 6.70 Å and all at 6.73 Å", "energy_meV_per_magnetic_atom": -56}, {"order": "spins opposed in all of the Fe–Fe pairs at 3.23 Å, all at 3.33 Å, none at 5.75 Å, all at 6.70 Å and none at 6.73 Å", "energy_meV_per_magnetic_atom": -56}, {"order": "parallel spins", "energy_meV_per_magnetic_atom": 0}]}, "structure": {"cell": {"a": 11.9, "b": 6.557, "c": 13.024, "beta": 114.92}, "sites": [["Fe", "8f", 0.241, 0.1232, 0.2496], ["Mo", "8f", 0.0897, 0.1512, 0.9923], ["Mo", "8f", 0.0985, 0.4009, 0.4939], ["S", "8f", 0.0177, 0.1283, 0.1344], ["S", "8f", 0.0387, 0.3807, 0.6466], ["S", "8f", 0.2348, 0.133, 0.8872], ["S", "8f", 0.2471, 0.3797, 0.3948]], "relaxed_in": "r²SCAN", "starting_structure": "a measured one from the Crystallography Open Database"}, "measured": ["The measured magnetic order of its Fe atoms is antiferromagnetic, by neutron diffraction, on a powder, at low temperature, for the crystal whose published structure has space group Cc (Vaqueiro et al., Chemistry of Materials, 2002).", "The measured ordered moment of its Fe atoms is 3.16 μB, at a low temperature, by neutron diffraction, on a powder, for the crystal whose published structure has space group Cc (Vaqueiro et al., Chemistry of Materials, 2002).", "A real order can be non-collinear, or repeat over a longer distance than any of the few arrangements that are calculated.", "An ordered moment that is measured by neutrons includes the orbital part, and in an antiferromagnet is lowered by zero-point fluctuations of the spins, while a calculated one is the spin within a sphere."], "ground_state": {"method": "r²SCAN", "program": "dft", "energy_above_hull_meV_per_atom": 69}, "notes_on_the_results": {"notes": ["By their coarse meshes of k-points, the list's energies can be several meV off.", "The crystal's relaxation began in space group Cc with 28 atoms in the primitive cell, and ended within 0.03 Å of the higher symmetry of space group C2/c.", "Spins are opposed in all of the Fe–Fe pairs at 3.29 Å. The spins form (110) layers 1.3 to 1.5 Å apart, two up and two down.", "This is the lowest state found from 13 collinear starts. The list's distances and energies, per Fe, are from rougher runs with fewer k-points, on the structure relaxed from parallel spins. With the two compared states relaxed and with the full k-points, this state lies 65 meV per Fe below parallel spins. The list leaves out further states, from −39 up. In the list, the state at 0 is a metal."]}}